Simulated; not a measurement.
{"formula": "Hf3Zr3CuSb2", "space_group": "P-62m", "property": "optical response and colour of a metal", "method": {"name": "r²SCAN", "program": "dft", "known_error": "In our tests on 21 metals, its reflectance near 633 nm missed the measured one by 4 percentage points in the median, but by 19 to 28 in copper, TiN and AuAl₂, and in an earlier test by 38 in VN."}, "notes": ["The spectrum is that of independent particles, without local fields or spin–orbit coupling. The free electrons' damping isn't calculated, but taken as 0.1 eV. The transitions between bands are smeared by 0.1 eV, and their lifetimes, which would smooth peaks and dips, are left out.", "A reflectance is a flat surface's at normal incidence, and the colour is that of its mirror reflection in daylight. They and ε are means over polarisations. The film is free-standing and has that mean ε, and the sunlight is AM1.5G. The sphere is far smaller than the wavelength, and a value for a range is a mean over photon energy.", "The lowest plasmon is taken as the first energy at which ε₁ rises through zero with an ε₂ under 2, or under 5 if that zero is sharp. The strongest peak of energy loss can lie far higher. Over 8 eV ε₁ often grazes zero, so the plasmon can be many eV wide, and another zero could have counted. Its energy hasn't been tested against measurement."], "structure": {"cell": {"a": 7.693, "c": 3.725}, "sites": [["Hf", "3f", 0.4009, 0, 0], ["Zr", "3g", 0.7568, 0, 0.5], ["Cu", "1a", 0, 0, 0], ["Sb", "2d", "1/3", "2/3", 0.5]], "relaxed_in": "r²SCAN", "starting_structure": "a calculated one from the Open Quantum Materials Database"}, "values": {"unscreened_plasma_energy_of_free_electrons_eV": 2.89, "least_unscreened_plasma_energy_over_polarisations_eV": 1.85, "polarisation_of_plasmon_and_onset": "along c", "lowest_plasmon_eV": 17.57, "interband_onset_eV": null, "reflectance_percent": {"450 nm": 45, "550 nm": 52, "633 nm": 50, "650 nm": 50}, "permittivity_at_633_nm": {"ε1": 4.6, "ε2": 19}, "interband_ε2": {"0.5 eV": 32, "0.75 eV": 32, "1 eV": 30, "1.25 eV": 29, "1.5 eV": 27, "2 eV": 20, "3 eV": 14, "5 eV": 9.2}, "colour_CIELAB": {"L*": 77, "a*": -2, "b*": 5, "C*": 5}, "sunlight_absorbed_by_an_opaque_piece_percent": 47, "daylight_through_a_10_nm_film_percent": 24, "width_of_hyperbolic_range_eV": 0.0, "absorption_of_a_small_sphere_in_water_um2_per_um3": {"400 to 700 nm": 15, "700 to 1350 nm": 4.9}, "mean_interband_ε2_from_800_to_2500_nm": 30}, "ground_state": {"method": "r²SCAN", "program": "dft", "energy_above_hull_meV_per_atom": 96, "magnetic_order": "none"}, "notes_on_the_results": {"notes": ["The free electrons' plasma energy is 2.89 eV (1.8 across c and 4.3 along c). The plasmon is given for light polarised along c, where the crystal conducts best. That polarisation's ε₁ first rises through zero at 0.94 eV, but with an ε₂ of 23 that is too damped to count as a plasmon. The lowest zero that is sharp, or has little loss, is the plasmon at 17.57 eV.", "Up to 8 eV, the mean ε₂ of the transitions between bands has a local peak of 14 at 4.3 eV. For light polarised along c, the ε₂ of the transitions between bands is already over 1 at 0.3 eV, the lowest energy that is looked at, so no onset is given. A clear window, in which it stays under 1 just above the plasmon, is looked for only where the plasmon lies under 5 eV.", "At 633 nm, depending on the polarisation, it reflects 49% across c and 52% along c, a contrast of 3 points.", "Between 0.5 and 5 eV, a small sphere of it in water absorbs with its most prominent peak at 3.72 eV, where its cross-section for each volume is 31 μm² per μm³ and ε is 0.47 + 9.7i for the polarisation that absorbs most. By 5 eV that cross-section has risen further, to 57. The sphere's plasmon needs ε₁ near −3.5 and a small ε₂.", "From 5.33 eV to 6.10 eV, ε₁ is negative for one polarisation and positive for another, and that is the widest of several such stretches. But to count as hyperbolic it has to be larger in size than ε₂ in both, and no such range is 0.05 eV wide. Within that stretch it comes nearest at 5.57 eV, where ε is −0.90 + 8.7i across c and 0.82 + 8.0i along c.", "The remaining notes are on the crystal's structure and ground state.", "The crystal lies 96 meV per atom above another structure of this formula, one from OQMD in space group P-62m too but with its atoms arranged differently."]}, "run_times": {"this_property": ["r²SCAN single point with independent-particle optics (9 atoms, 432 k-points, 168 bands, k·p interpolation between the k-points): 3.2 min on 4 vCPUs (Intel Xeon)."]}}